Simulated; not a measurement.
{"formula": "Sc2Se3", "space_group": "Fddd", "property": "Seebeck coefficient against doping and temperature", "of": {"carriers": "holes"}, "method": {"name": "Boltzmann equation at a constant relaxation time, on HSE06's bands with spin–orbit coupling, as our own script fitted them to its levels and r²SCAN's", "program": "The DFT code and BoltzTraP2 26.3.1", "known_error": "In our tests on 16 doped crystals with gaps under 1 eV in r²SCAN, it missed 66 measured coefficients by 20 μV/K in the median, and nine in ten by under 70. Our checks add no k-points between the lines that a note describes, so a value can occasionally be off by several times what they show, above all where many bands cross near an edge, as in a supercell."}, "notes": ["Each mass is that of one parabolic band with as many holes and the same conductivity or Seebeck coefficient.", "The values without an axis are for grains of all orientations side by side.", "While one sign of carrier conducts, the coefficient depends on how the relaxation time changes with energy, and not on its length. The second set of values has scattering in proportion to the density of states, which in doped crystals missed measurements by more, nearly always falling short, and sometimes had the wrong sign.", "The highest power factor is sought among the dopings of 10¹⁷ to 10²¹ per cm³ that give the coefficient the carriers' own sign, and leave the Fermi level within 0.5 eV of the gap.", "Doping only moves the Fermi level in the static crystal's bands, which is crude at 10²¹ per cm³. Phonon drag and polarons are left out, and whether the crystal can be so doped or so heated isn't calculated."], "structure": {"origin_choice": 2, "cell": {"a": 7.724, "b": 10.88, "c": 23.077}, "sites": [["Sc", "16g", 0.125, 0.125, 0.042], ["Sc", "16g", 0.125, 0.125, 0.3762], ["Se", "16e", 0.3704, 0.125, 0.125], ["Se", "32h", 0.1198, 0.3722, 0.2066]], "relaxed_in": "r²SCAN", "starting_structure": "a calculated one from the Materials Project"}, "values": {"net_doping_per_cm3": [1e+18, 1e+19, 1e+20, 1e+21], "seebeck_coefficient_microvolt_per_K": {"300 K": [443, 250, 90, 22], "600 K": [535, 338, 157, 46], "900 K": [589, 394, 205, 71]}, "seebeck_coefficient_with_scattering_by_density_of_states_microvolt_per_K": {"300 K": [393, 202, 55, -1], "600 K": [480, 284, 107, 1], "900 K": [530, 333, 146, 11]}, "seebeck_coefficient_by_axis_microvolt_per_K": {"a": {"300 K": [443, 250, 91, 25], "600 K": [535, 339, 158, 51], "900 K": [591, 395, 207, 76]}, "b": {"300 K": [442, 249, 90, 25], "600 K": [535, 338, 157, 52], "900 K": [591, 395, 208, 79]}, "c": {"300 K": [443, 250, 90, 14], "600 K": [534, 338, 156, 34], "900 K": [586, 390, 201, 57]}}, "conductivity_over_relaxation_time_1e18_per_ohm_m_s": {"300 K": [0.06, 0.6, 5.6, 36], "600 K": [0.055, 0.55, 5.2, 35], "900 K": [0.05, 0.5, 4.8, 33]}, "conductivity_over_relaxation_time_by_axis_1e18_per_ohm_m_s": {"a": {"300 K": [0.058, 0.58, 5.4, 36], "600 K": [0.054, 0.53, 5.1, 35], "900 K": [0.049, 0.49, 4.7, 34]}, "b": {"300 K": [0.061, 0.61, 5.6, 38], "600 K": [0.056, 0.56, 5.3, 37], "900 K": [0.051, 0.51, 4.9, 36]}, "c": {"300 K": [0.061, 0.61, 5.7, 34], "600 K": [0.056, 0.56, 5.3, 32], "900 K": [0.051, 0.5, 4.8, 30]}}, "undoped_seebeck_coefficient_microvolt_per_K": {"600 K": -99, "900 K": -88}, "undoped_seebeck_coefficient_with_scattering_by_density_of_states_microvolt_per_K": {"600 K": 341, "900 K": 212}, "undoped_seebeck_coefficient_by_axis_microvolt_per_K": {"a": {"600 K": -148, "900 K": -136}, "b": {"600 K": -114, "900 K": -86}, "c": {"600 K": -34, "900 K": -37}}, "undoped_conductivity_over_relaxation_time_1e18_per_ohm_m_s": {"600 K": 2.4e-05, "900 K": 0.0029}, "undoped_conductivity_over_relaxation_time_by_axis_1e18_per_ohm_m_s": {"a": {"600 K": 2.4e-05, "900 K": 0.003}, "b": {"600 K": 2.5e-05, "900 K": 0.003}, "c": {"600 K": 2.3e-05, "900 K": 0.0028}}, "undoped_carriers_of_each_sign_per_cm3": {"600 K": 210000000000000.0, "900 K": 2.7e+16}, "fermi_level_below_the_valence_band_top_eV": {"300 K": [-0.07, 0.0, 0.11, 0.42], "600 K": [-0.19, -0.07, 0.08, 0.41], "900 K": [-0.34, -0.16, 0.04, 0.39]}, "conductivity_mass_in_electron_masses": {"300 K": [0.47, 0.47, 0.51, 0.79], "600 K": [0.51, 0.51, 0.54, 0.81], "900 K": [0.56, 0.56, 0.59, 0.85]}, "seebeck_mass_in_electron_masses": {"300 K": [0.67, 0.68, 0.69, 0.72], "600 K": [0.69, 0.69, 0.7, 0.77], "900 K": [0.71, 0.71, 0.72, 0.82]}, "highest_power_factor_over_relaxation_time_1e10_W_per_m_K2_s": {"300 K": 4.9, "600 K": 13, "900 K": 22}, "doping_at_that_power_factor_per_cm3": {"300 K": 4e+19, "600 K": 1e+20, "900 K": 2e+20}, "seebeck_coefficient_at_that_power_factor_microvolt_per_K": {"300 K": 138, "600 K": 141, "900 K": 148}, "gap_of_these_bands_eV": 1.3}, "ground_state": {"method": "r²SCAN", "program": "dft", "energy_above_hull_meV_per_atom": 0, "magnetic_order": "none"}, "notes_on_the_results": {"notes": ["The bands are r²SCAN's, corrected by a fit to HSE06's own levels at 34 k-points. Near the edges the fit misses a point that is left out of it by about 1 meV, on average.", "The bands have a gap of 1.30 eV, against a gap of 0.84 eV in r²SCAN with spin–orbit coupling.", "Within 0.3 eV of their top, the valence bands have maxima at Γ (one valley, shared by 2 bands).", "The sums count the calculated bands' states within 1.2 eV of the band edges, with BoltzTraP2's limit on the Fermi function's argument (fd._FD_XMAX) set to 60. For the second set, our script finds the mean squared velocity at each energy in bins of 0.005 meV, on up to eight randomly shifted k-meshes.", "BoltzTraP2 interpolated the bands from 819 k-points that symmetry leaves distinct, and misses further points near the edges by about 1 meV. The crystal's lattice planes lie up to 11.5 Å apart, so each k-point near a band edge was put on a line of 16 across the zone, at right angles to those planes. As a check, the sums were repeated with lines of half as many, and with a Fourier series that is smoother from one line to the next, each time with other random shifts. That changes the given tables of Seebeck coefficients and conductivities by 3% or less, with a coefficient's size taken as at least 86 μV/K and at most 500.", "The undoped values hang on the gap, and the coefficient above all on the assumption that electrons and holes have the same relaxation time. At 600 and 900 K the two sets disagree even in its sign, so the bands alone don't settle it. At 600 and 900 K they hold only for a perfect crystal, since a real one's defects can outnumber so few carriers. At 300 K so few carriers cross the gap that they aren't given.", "The remaining notes are on the crystal's structure and ground state.", "At its size, the gap in r²SCAN is typically 20 to 40% too narrow, by our tests, and can be under half the real one."]}, "run_times": {"this_property": ["r²SCAN+SOC single point with band energies, 19 runs (20 atoms, 48 k-points): from 26 s (bands at 4 k-points) to 7.2 min (bands at 51 k-points) on 16 vCPUs, summing to 41 min.", "Gaussian-process model of a hybrid's correction to the bands, 3 runs: 2 s each on 4 vCPUs, summing to 6 s.", "HSE06+SOC single point with band energies, 5 runs (20 atoms, 9 k-points, bands at 6 k-points, light settings): 2.0 to 2.6 min each on 32 vCPUs (AMD EPYC), summing to 12 min.", "BoltzTraP2, band interpolation and Boltzmann transport, 3 runs (20 atoms, 11 bands): from 10 s to 12 s (both of those: 819 irreducible k-points) on 4 vCPUs (AMD EPYC), summing to 33 s.", "BoltzTraP2, band interpolation and search for valleys (20 atoms, 11 bands, 216 irreducible k-points): 2 s on 4 vCPUs (AMD EPYC).", "Together these used 18 vCPU-hours."]}}